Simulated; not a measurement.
{"material": "amorphous Hf₀.₈Be₀.₂O₁.₈ on 4H-SiC", "family": "amorphous insulators on GaN and silicon carbide", "design": {"channel": "4H-SiC", "host": "Hf", "guest": "Be", "share": 0.2, "nitrogen": 0}, "what": "one periodic stack of amorphous Hf₀.₈Be₀.₂O₁.₈ and 4H-SiC(0001), with two interfaces", "formula": "Be7Hf28C120H24O75Si120", "method": "Quenched from the melt with the learned potential PET-MAD, and partly relaxed in r²SCAN with the channel's inner planes held. The barriers use this stack's line-up, HSE06 edges for the channel, and dielectric-dependent PBE0 edges for the vibrating glass. The channel is two mirrored halves, whose backs are capped with hydrogen and face each other across a gap.", "check_against_measurements": {"summary": "Barriers for holes were compared with 18 photoemission values from three groups, mostly of simple oxides on GaN. A change of insulator within one group's values was 0.63 eV off, against 1.03 eV for predicting no change, but among the metal oxides alone it was hardly better than predicting no change. Barriers for electrons failed the same check (1.6 eV off, no better than no change), and oxynitrides, the interface's own dipole and the other properties are unchecked.", "properties": {"barrier for holes": {"bar": "missed, with an error in a change of 0.63 eV, where 0.5 was allowed and predicting no change gives 1.03", "least_change_taken_as_resolved": "0.65 eV"}}, "failed": {"barrier for electrons": "an error in a change of 1.63 eV, against a bar of 0.50 and 1.60 for predicting no change"}}, "caveats": ["The hybrid's gaps of these glasses can miss those of real films by about 2 eV either way. Silica's is 9.9 eV against a measured 8.9 (Afanas'ev and Stesmans, 2000), and MgO's barriers on GaN are 2.3 eV for holes and 0.1 for electrons, against a measured 1.2 and 2.8 (Supardan and colleagues, 2019)."], "caution": "Some of these results are doubtful; see the notes after them.", "against_photoemission": "This very pair wasn't compared. In the check's HfO₂ on 4H-SiC, the insulator's conduction edge over the channel's valence edge is 0.23 eV above one group's measured value, and the barrier for holes is 0.57 eV above one group's measured value. This design may miss by another amount.", "quench_ps": 13.8, "barriers_ev": {"electrons": 1.173, "holes": 1.952}, "r2scan_gap_at_one_k_point_ev": 2.831, "largest_force_left_ev_angstrom": 0.176, "structure_from_learned_potential": {"lattice_angstrom": [[9.228, 5.328, 0.0], [-9.228, 5.328, 0.0], [0.0, 0.0, 43.397]], "sites_fractional": [["Si", 0.9957, 0.497, 0.6324], ["Si", 0.1636, 0.8344, 0.6334], ["Si", 0.9955, 0.0045, 0.6317], ["Si", 0.1593, 0.334, 0.6314], ["Si", 0.3318, 0.6672, 0.6338], ["Si", 0.325, 0.1693, 0.634], ["Si", 0.5028, 0.5034, 0.6324], ["Si", 0.6624, 0.8334, 0.6306], ["Si", 0.4962, 0.9975, 0.6308], ["Si", 0.6612, 0.3308, 0.6292], ["Si", 0.8347, 0.6701, 0.6322], ["Si", 0.8287, 0.1662, 0.6311], ["C", 0.1641, 0.6672, 0.6187], ["C", 0.3294, 0.0026, 0.6189], ["C", 0.1628, 0.1684, 0.6172], ["C", 0.3316, 0.4999, 0.6188], ["C", 0.4957, 0.8315, 0.6167], ["C", 0.4938, 0.3319, 0.6176], ["C", 0.6679, 0.6692, 0.6171], ["C", 0.8294, 0.0006, 0.6168], ["C", 0.6634, 0.1653, 0.6162], ["C", 0.8304, 0.5013, 0.6175], ["C", 0.9986, 0.837, 0.6181], ["C", 0.995, 0.3322, 0.6162], ["Si", 0.1665, 0.6669, 0.5744], ["Si", 0.3323, 0.0007, 0.5743], ["Si", 0.1663, 0.167, 0.5737], ["Si", 0.333, 0.5001, 0.5743], ["Si", 0.4988, 0.8325, 0.5735], ["Si", 0.498, 0.3326, 0.5737], ["Si", 0.6671, 0.667, 0.5736], ["Si", 0.8329, 0.0002, 0.5733], ["Si", 0.6664, 0.1663, 0.573], ["Si", 0.8332, 0.5006, 0.5736], ["Si", 0.9997, 0.8339, 0.574], ["Si", 0.9992, 0.3331, 0.5733], ["C", 0.1667, 0.5, 0.5591], ["C", 0.3333, 0.8333, 0.5591], ["C", 0.1667, 1.0, 0.5591], ["C", 0.3333, 0.3333, 0.5591], ["C", 0.5, 0.6667, 0.5591], ["C", 0.5, 0.1667, 0.5591], ["C", 0.6667, 0.5, 0.5591], ["C", 0.8333, 0.8333, 0.5591], ["C", 0.6667, 1.0, 0.5591], ["C", 0.8333, 0.3333, 0.5591], ["C", 0.0, 0.6667, 0.5591], ["C", 0.0, 0.1667, 0.5591], ["Si", 0.1667, 0.5, 0.5154], ["Si", 0.3333, 0.8333, 0.5154], ["Si", 0.1667, 1.0, 0.5154], ["Si", 0.3333, 0.3333, 0.5154], ["Si", 0.5, 0.6667, 0.5154], ["Si", 0.5, 0.1667, 0.5154], ["Si", 0.6667, 0.5, 0.5154], ["Si", 0.8333, 0.8333, 0.5154], ["Si", 0.6667, 1.0, 0.5154], ["Si", 0.8333, 0.3333, 0.5154], ["Si", 0.0, 0.6667, 0.5154], ["Si", 0.0, 0.1667, 0.5154], ["C", 0.1667, 0.6667, 0.5009], ["C", 0.3333, 0.0, 0.5009], ["C", 0.1667, 0.1667, 0.5009], ["C", 0.3333, 0.5, 0.5009], ["C", 0.5, 0.8333, 0.5009], ["C", 0.5, 0.3333, 0.5009], ["C", 0.6667, 0.6667, 0.5009], ["C", 0.8333, 0.0, 0.5009], ["C", 0.6667, 0.1667, 0.5009], ["C", 0.8333, 0.5, 0.5009], ["C", 0.0, 0.8333, 0.5009], ["C", 0.0, 0.3333, 0.5009], ["Si", 0.1667, 0.6667, 0.4574], ["Si", 0.3333, 0.0, 0.4574], ["Si", 0.1667, 0.1667, 0.4574], ["Si", 0.3333, 0.5, 0.4574], ["Si", 0.5, 0.8333, 0.4574], ["Si", 0.5, 0.3333, 0.4574], ["Si", 0.6667, 0.6667, 0.4574], ["Si", 0.8333, 0.0, 0.4574], ["Si", 0.6667, 0.1667, 0.4574], ["Si", 0.8333, 0.5, 0.4574], ["Si", 0.0, 0.8333, 0.4574], ["Si", 0.0, 0.3333, 0.4574], ["C", 1.0, 0.5, 0.443], ["C", 0.1667, 0.8333, 0.443], ["C", 0.0, 0.0, 0.443], ["C", 0.1667, 0.3333, 0.443], ["C", 0.3333, 0.6667, 0.443], ["C", 0.3333, 0.1667, 0.443], ["C", 0.5, 0.5, 0.443], ["C", 0.6667, 0.8333, 0.443], ["C", 0.5, 1.0, 0.443], ["C", 0.6667, 0.3333, 0.443], ["C", 0.8333, 0.6667, 0.443], ["C", 0.8333, 0.1667, 0.443], ["Si", 1.0, 0.5, 0.3994], ["Si", 0.1667, 0.8333, 0.3994], ["Si", 0.0, 0.0, 0.3994], ["Si", 0.1667, 0.3333, 0.3994], ["Si", 0.3333, 0.6667, 0.3994], ["Si", 0.3333, 0.1667, 0.3994], ["Si", 0.5, 0.5, 0.3994], ["Si", 0.6667, 0.8333, 0.3994], ["Si", 0.5, 1.0, 0.3994], ["Si", 0.6667, 0.3333, 0.3994], ["Si", 0.8333, 0.6667, 0.3994], ["Si", 0.8333, 0.1667, 0.3994], ["C", 0.1667, 0.6667, 0.3849], ["C", 0.3333, 0.0, 0.3849], ["C", 0.1667, 0.1667, 0.3849], ["C", 0.3333, 0.5, 0.3849], ["C", 0.5, 0.8333, 0.3849], ["C", 0.5, 0.3333, 0.3849], ["C", 0.6667, 0.6667, 0.3849], ["C", 0.8333, 0.0, 0.3849], ["C", 0.6667, 0.1667, 0.3849], ["C", 0.8333, 0.5, 0.3849], ["C", 0.0, 0.8333, 0.3849], ["C", 0.0, 0.3333, 0.3849], ["H", 0.1667, 0.6667, 0.3602], ["H", 0.3333, 0.0, 0.3602], ["H", 0.1667, 0.1667, 0.3602], ["H", 0.3333, 0.5, 0.3602], ["H", 0.5, 0.8333, 0.3602], ["H", 0.5, 0.3333, 0.3602], ["H", 0.6667, 0.6667, 0.3602], ["H", 0.8333, 0.0, 0.3602], ["H", 0.6667, 0.1667, 0.3602], ["H", 0.8333, 0.5, 0.3602], ["H", 0.0, 0.8333, 0.3602], ["H", 0.0, 0.3333, 0.3602], ["Si", 0.0045, 0.5091, 0.998], ["Si", 0.1678, 0.837, 0.0002], ["Si", 0.0035, 0.0041, 0.002], ["Si", 0.1687, 0.3404, 0.9974], ["Si", 0.3383, 0.6717, 0.0008], ["Si", 0.3321, 0.168, 0.9975], ["Si", 0.502, 0.499, 0.999], ["Si", 0.6696, 0.8372, 0.0012], ["Si", 0.5006, 0.0031, 0.0015], ["Si", 0.6692, 0.3329, 0.9987], ["Si", 0.8373, 0.6741, 0.0011], ["Si", 0.8384, 0.1725, 0.0004], ["C", 0.17, 0.6707, 0.0139], ["C", 0.3334, 0.004, 0.0143], ["C", 0.1696, 0.1741, 0.0136], ["C", 0.336, 0.5025, 0.0134], ["C", 0.5031, 0.8363, 0.0152], ["C", 0.5013, 0.3322, 0.013], ["C", 0.6669, 0.6683, 0.0141], ["C", 0.8357, 0.0037, 0.0147], ["C", 0.6697, 0.1691, 0.0147], ["C", 0.8354, 0.5035, 0.0131], ["C", 0.0026, 0.837, 0.0161], ["C", 0.0043, 0.3416, 0.0134], ["Si", 0.1668, 0.6671, 0.0578], ["Si", 0.333, 0.0011, 0.0578], ["Si", 0.1677, 0.1687, 0.0575], ["Si", 0.3334, 0.4998, 0.0575], ["Si", 0.5004, 0.8336, 0.0585], ["Si", 0.4999, 0.3325, 0.0572], ["Si", 0.6663, 0.6666, 0.058], ["Si", 0.8336, 0.0007, 0.0583], ["Si", 0.6672, 0.1674, 0.058], ["Si", 0.8338, 0.5002, 0.0574], ["Si", 0.0007, 0.8339, 0.0587], ["Si", 0.0012, 0.3353, 0.0574], ["C", 0.1667, 0.5, 0.0724], ["C", 0.3333, 0.8333, 0.0724], ["C", 0.1667, 1.0, 0.0724], ["C", 0.3333, 0.3333, 0.0724], ["C", 0.5, 0.6667, 0.0724], ["C", 0.5, 0.1667, 0.0724], ["C", 0.6667, 0.5, 0.0724], ["C", 0.8333, 0.8333, 0.0724], ["C", 0.6667, 1.0, 0.0724], ["C", 0.8333, 0.3333, 0.0724], ["C", 0.0, 0.6667, 0.0724], ["C", 0.0, 0.1667, 0.0724], ["Si", 0.1667, 0.5, 0.116], ["Si", 0.3333, 0.8333, 0.116], ["Si", 0.1667, 1.0, 0.116], ["Si", 0.3333, 0.3333, 0.116], ["Si", 0.5, 0.6667, 0.116], ["Si", 0.5, 0.1667, 0.116], ["Si", 0.6667, 0.5, 0.116], ["Si", 0.8333, 0.8333, 0.116], ["Si", 0.6667, 1.0, 0.116], ["Si", 0.8333, 0.3333, 0.116], ["Si", 0.0, 0.6667, 0.116], ["Si", 0.0, 0.1667, 0.116], ["C", 0.1667, 0.6667, 0.1306], ["C", 0.3333, 0.0, 0.1306], ["C", 0.1667, 0.1667, 0.1306], ["C", 0.3333, 0.5, 0.1306], ["C", 0.5, 0.8333, 0.1306], ["C", 0.5, 0.3333, 0.1306], ["C", 0.6667, 0.6667, 0.1306], ["C", 0.8333, 0.0, 0.1306], ["C", 0.6667, 0.1667, 0.1306], ["C", 0.8333, 0.5, 0.1306], ["C", 0.0, 0.8333, 0.1306], ["C", 0.0, 0.3333, 0.1306], ["Si", 0.1667, 0.6667, 0.1741], ["Si", 0.3333, 0.0, 0.1741], ["Si", 0.1667, 0.1667, 0.1741], ["Si", 0.3333, 0.5, 0.1741], ["Si", 0.5, 0.8333, 0.1741], ["Si", 0.5, 0.3333, 0.1741], ["Si", 0.6667, 0.6667, 0.1741], ["Si", 0.8333, 0.0, 0.1741], ["Si", 0.6667, 0.1667, 0.1741], ["Si", 0.8333, 0.5, 0.1741], ["Si", 0.0, 0.8333, 0.1741], ["Si", 0.0, 0.3333, 0.1741], ["C", 1.0, 0.5, 0.1884], ["C", 0.1667, 0.8333, 0.1884], ["C", 0.0, 0.0, 0.1884], ["C", 0.1667, 0.3333, 0.1884], ["C", 0.3333, 0.6667, 0.1884], ["C", 0.3333, 0.1667, 0.1884], ["C", 0.5, 0.5, 0.1884], ["C", 0.6667, 0.8333, 0.1884], ["C", 0.5, 1.0, 0.1884], ["C", 0.6667, 0.3333, 0.1884], ["C", 0.8333, 0.6667, 0.1884], ["C", 0.8333, 0.1667, 0.1884], ["Si", 1.0, 0.5, 0.2321], ["Si", 0.1667, 0.8333, 0.2321], ["Si", 0.0, 0.0, 0.2321], ["Si", 0.1667, 0.3333, 0.2321], ["Si", 0.3333, 0.6667, 0.2321], ["Si", 0.3333, 0.1667, 0.2321], ["Si", 0.5, 0.5, 0.2321], ["Si", 0.6667, 0.8333, 0.2321], ["Si", 0.5, 1.0, 0.2321], ["Si", 0.6667, 0.3333, 0.2321], ["Si", 0.8333, 0.6667, 0.2321], ["Si", 0.8333, 0.1667, 0.2321], ["C", 0.1667, 0.6667, 0.2466], ["C", 0.3333, 0.0, 0.2466], ["C", 0.1667, 0.1667, 0.2466], ["C", 0.3333, 0.5, 0.2466], ["C", 0.5, 0.8333, 0.2466], ["C", 0.5, 0.3333, 0.2466], ["C", 0.6667, 0.6667, 0.2466], ["C", 0.8333, 0.0, 0.2466], ["C", 0.6667, 0.1667, 0.2466], ["C", 0.8333, 0.5, 0.2466], ["C", 0.0, 0.8333, 0.2466], ["C", 0.0, 0.3333, 0.2466], ["H", 0.1667, 0.6667, 0.2713], ["H", 0.3333, 0.0, 0.2713], ["H", 0.1667, 0.1667, 0.2713], ["H", 0.3333, 0.5, 0.2713], ["H", 0.5, 0.8333, 0.2713], ["H", 0.5, 0.3333, 0.2713], ["H", 0.6667, 0.6667, 0.2713], ["H", 0.8333, 0.0, 0.2713], ["H", 0.6667, 0.1667, 0.2713], ["H", 0.8333, 0.5, 0.2713], ["H", 0.0, 0.8333, 0.2713], ["H", 0.0, 0.3333, 0.2713], ["O", 0.352, 0.8279, 0.7326], ["O", 0.2284, 0.6722, 0.7946], ["O", 0.1506, 0.1945, 0.723], ["Hf", 0.4261, 0.7221, 0.7136], ["O", 0.2486, 0.2109, 0.8448], ["O", 0.8475, 0.6706, 0.6712], ["O", 0.2541, 0.3953, 0.7937], ["O", 0.1562, 0.843, 0.9627], ["O", 0.6529, 0.3209, 0.6673], ["O", 0.7961, 0.6947, 0.9073], ["Hf", 0.4052, 0.3633, 0.9247], ["Hf", 0.633, 0.1554, 0.6967], ["O", 0.9199, 0.8999, 0.7211], ["O", 0.4485, 0.6208, 0.843], ["Hf", 0.5924, 0.6455, 0.8742], ["O", 0.101, 0.6398, 0.8962], ["Be", 0.6585, 0.7882, 0.768], ["Hf", 0.0197, 0.7869, 0.706], ["O", 0.2956, 0.1779, 0.6727], ["O", 0.7979, 0.4565, 0.7776], ["O", 0.5697, 0.6155, 0.7784], ["O", 0.3282, 0.8615, 0.8381], ["Hf", 0.7792, 0.0541, 0.8762], ["O", 0.8456, 0.4865, 0.8426], ["Hf", 0.7919, 0.9632, 0.7009], ["Hf", 0.6109, 0.4624, 0.7661], ["O", 0.9999, 0.1722, 0.7745], ["O", 0.1838, 0.9671, 0.7365], ["O", 0.6646, 0.8394, 0.9005], ["Hf", 0.2515, 0.8606, 0.8783], ["O", 0.0138, 0.5309, 0.9593], ["O", 0.546, 0.3864, 0.8152], ["Hf", 0.1471, 0.3654, 0.7487], ["O", 0.8523, 0.1837, 0.963], ["O", 0.3098, 0.1554, 0.9593], ["Hf", 0.1272, 0.0681, 0.8814], ["O", 0.6953, 0.1532, 0.788], ["O", 0.94, 0.0694, 0.9087], ["O", 0.718, 0.3411, 0.7232], ["Hf", 0.9511, 0.6606, 0.9278], ["O", 0.8225, 0.1632, 0.6698], ["Be", 0.1513, 0.983, 0.9495], ["O", 0.6644, 0.8394, 0.6684], ["Hf", 0.0976, 0.2341, 0.819], ["O", 0.1327, 0.05, 0.8003], ["Hf", 0.5297, 0.8766, 0.9342], ["O", 0.0789, 0.8754, 0.8591], ["Hf", 0.5421, 0.9908, 0.8102], ["O", 0.4973, 0.4001, 0.7229], ["O", 0.3434, 0.6708, 0.671], ["Hf", 0.361, 0.1658, 0.8094], ["O", 0.675, 0.8426, 0.9623], ["O", 0.0105, 0.9988, 0.9644], ["Be", 0.3385, 0.9519, 0.7463], ["O", 0.7818, 0.2484, 0.8757], ["O", 0.3533, 0.9771, 0.7864], ["Hf", 0.8444, 0.8714, 0.9314], ["O", 0.0566, 0.7731, 0.8031], ["O", 0.4599, 0.0943, 0.7246], ["O", 0.4994, 0.4818, 0.9616], ["O", 0.9874, 0.4724, 0.6691], ["O", 0.5344, 0.5151, 0.669], ["Hf", 0.0276, 0.0093, 0.7594], ["Be", 0.002, 0.3496, 0.6844], ["Hf", 0.2203, 0.5623, 0.9268], ["O", 0.952, 0.042, 0.8477], ["O", 0.8442, 0.8672, 0.7827], ["O", 0.7383, 0.0935, 0.7257], ["O", 0.3492, 0.6822, 0.9625], ["O", 0.0565, 0.8991, 0.9182], ["O", 0.1718, 0.3575, 0.9589], ["O", 0.1296, 0.315, 0.6695], ["Hf", 0.9641, 0.444, 0.8704], ["O", 0.2031, 0.2409, 0.9107], ["Be", 0.2388, 0.8223, 0.8061], ["O", 0.9954, 0.0268, 0.6699], ["Be", 0.1344, 0.177, 0.6829], ["O", 0.3111, 0.0586, 0.8907], ["O", 0.5131, 0.1516, 0.8367], ["Hf", 0.6381, 0.3574, 0.8514], ["O", 0.545, 0.4267, 0.8858], ["O", 0.3227, 0.5521, 0.741], ["O", 0.8469, 0.6953, 0.9635], ["O", 0.6365, 0.8116, 0.73], ["Be", 0.0729, 0.249, 0.9268], ["Hf", 0.9331, 0.8484, 0.8244], ["O", 0.5041, 0.9986, 0.6681], ["O", 0.3571, 0.7827, 0.9075], ["Hf", 0.0166, 0.602, 0.7771], ["Hf", 0.7929, 0.278, 0.9307], ["O", 0.027, 0.3639, 0.9129], ["O", 0.3991, 0.2511, 0.7678], ["O", 0.0537, 0.3557, 0.8456], ["O", 0.7504, 0.7108, 0.8446], ["O", 0.6782, 0.3215, 0.961], ["O", 0.5438, 0.8279, 0.7871], ["O", 0.7566, 0.61, 0.7336], ["O", 0.9898, 0.3352, 0.7201], ["O", 0.4969, 0.9927, 0.9643], ["Hf", 0.3924, 0.6183, 0.7994], ["Hf", 0.8186, 0.2829, 0.7555], ["O", 0.0397, 0.6597, 0.7344], ["O", 0.1528, 0.8364, 0.671], ["O", 0.8336, 0.4639, 0.9085], ["O", 0.6396, 0.9576, 0.8453], ["Hf", 0.3458, 0.1917, 0.7214], ["Hf", 0.6783, 0.4952, 0.6965], ["O", 0.3808, 0.5333, 0.9102], ["O", 0.6634, 0.07, 0.915], ["O", 0.016, 0.4132, 0.7759]]}, "structure_after_r2scan": {"lattice_angstrom": [[9.228, 5.328, 0.0], [-9.228, 5.328, 0.0], [0.0, 0.0, 43.397]], "sites_fractional": [["Si", 0.9957, 0.4937, 0.6324], ["Si", 0.1621, 0.8301, 0.633], ["Si", 0.9937, 0.0002, 0.6314], ["Si", 0.159, 0.3306, 0.6314], ["Si", 0.3307, 0.6635, 0.6334], ["Si", 0.3237, 0.1647, 0.6335], ["Si", 0.5011, 0.4998, 0.6325], ["Si", 0.661, 0.8294, 0.6301], ["Si", 0.494, 0.9942, 0.6306], ["Si", 0.6608, 0.3268, 0.6295], ["Si", 0.8326, 0.6646, 0.6322], ["Si", 0.8255, 0.16, 0.631], ["C", 0.1633, 0.6639, 0.6184], ["C", 0.3276, 0.9989, 0.6185], ["C", 0.1616, 0.1652, 0.6171], ["C", 0.3305, 0.4966, 0.6186], ["C", 0.4946, 0.8286, 0.6166], ["C", 0.4935, 0.329, 0.6178], ["C", 0.6663, 0.6651, 0.6171], ["C", 0.828, 0.9963, 0.6164], ["C", 0.6617, 0.162, 0.616], ["C", 0.8298, 0.497, 0.6176], ["C", 0.9969, 0.8329, 0.6182], ["C", 0.9937, 0.3282, 0.6166], ["Si", 0.1663, 0.6662, 0.5744], ["Si", 0.332, 0.0, 0.5742], ["Si", 0.166, 0.1665, 0.5736], ["Si", 0.3329, 0.4994, 0.5743], ["Si", 0.4986, 0.8321, 0.5735], ["Si", 0.498, 0.3321, 0.5739], ["Si", 0.6669, 0.6663, 0.5736], ["Si", 0.8326, 0.9995, 0.5732], ["Si", 0.6661, 0.1658, 0.573], ["Si", 0.8331, 0.4998, 0.5737], ["Si", 0.9992, 0.8332, 0.574], ["Si", 0.9988, 0.3323, 0.5734], ["C", 0.1667, 0.5, 0.5591], ["C", 0.3333, 0.8333, 0.5591], ["C", 0.1667, 1.0, 0.5591], ["C", 0.3333, 0.3333, 0.5591], ["C", 0.5, 0.6667, 0.5591], ["C", 0.5, 0.1667, 0.5591], ["C", 0.6667, 0.5, 0.5591], ["C", 0.8333, 0.8333, 0.5591], ["C", 0.6667, 1.0, 0.5591], ["C", 0.8333, 0.3333, 0.5591], ["C", 0.0, 0.6667, 0.5591], ["C", 0.0, 0.1667, 0.5591], ["Si", 0.1667, 0.5, 0.5154], ["Si", 0.3333, 0.8333, 0.5154], ["Si", 0.1667, 1.0, 0.5154], ["Si", 0.3333, 0.3333, 0.5154], ["Si", 0.5, 0.6667, 0.5154], ["Si", 0.5, 0.1667, 0.5154], ["Si", 0.6667, 0.5, 0.5154], ["Si", 0.8333, 0.8333, 0.5154], ["Si", 0.6667, 1.0, 0.5154], ["Si", 0.8333, 0.3333, 0.5154], ["Si", 0.0, 0.6667, 0.5154], ["Si", 0.0, 0.1667, 0.5154], ["C", 0.1667, 0.6667, 0.5009], ["C", 0.3333, 0.0, 0.5009], ["C", 0.1667, 0.1667, 0.5009], ["C", 0.3333, 0.5, 0.5009], ["C", 0.5, 0.8333, 0.5009], ["C", 0.5, 0.3333, 0.5009], ["C", 0.6667, 0.6667, 0.5009], ["C", 0.8333, 0.0, 0.5009], ["C", 0.6667, 0.1667, 0.5009], ["C", 0.8333, 0.5, 0.5009], ["C", 0.0, 0.8333, 0.5009], ["C", 0.0, 0.3333, 0.5009], ["Si", 0.1667, 0.6667, 0.4574], ["Si", 0.3333, 0.0, 0.4574], ["Si", 0.1667, 0.1667, 0.4574], ["Si", 0.3333, 0.5, 0.4574], ["Si", 0.5, 0.8333, 0.4574], ["Si", 0.5, 0.3333, 0.4574], ["Si", 0.6667, 0.6667, 0.4574], ["Si", 0.8333, 0.0, 0.4574], ["Si", 0.6667, 0.1667, 0.4574], ["Si", 0.8333, 0.5, 0.4574], ["Si", 0.0, 0.8333, 0.4574], ["Si", 0.0, 0.3333, 0.4574], ["C", 1.0, 0.5, 0.443], ["C", 0.1667, 0.8333, 0.443], ["C", 0.0, 0.0, 0.443], ["C", 0.1667, 0.3333, 0.443], ["C", 0.3333, 0.6667, 0.443], ["C", 0.3333, 0.1667, 0.443], ["C", 0.5, 0.5, 0.443], ["C", 0.6667, 0.8333, 0.443], ["C", 0.5, 1.0, 0.443], ["C", 0.6667, 0.3333, 0.443], ["C", 0.8333, 0.6667, 0.443], ["C", 0.8333, 0.1667, 0.443], ["Si", 1.0, 0.5, 0.3994], ["Si", 0.1667, 0.8333, 0.3994], ["Si", 0.0, 0.0, 0.3994], ["Si", 0.1667, 0.3333, 0.3994], ["Si", 0.3333, 0.6667, 0.3994], ["Si", 0.3333, 0.1667, 0.3994], ["Si", 0.5, 0.5, 0.3994], ["Si", 0.6667, 0.8333, 0.3994], ["Si", 0.5, 1.0, 0.3994], ["Si", 0.6667, 0.3333, 0.3994], ["Si", 0.8333, 0.6667, 0.3994], ["Si", 0.8333, 0.1667, 0.3994], ["C", 0.1667, 0.6667, 0.3849], ["C", 0.3333, 0.0, 0.3849], ["C", 0.1667, 0.1667, 0.3849], ["C", 0.3333, 0.5, 0.3849], ["C", 0.5, 0.8333, 0.3849], ["C", 0.5, 0.3333, 0.3849], ["C", 0.6667, 0.6667, 0.3849], ["C", 0.8333, 0.0, 0.3849], ["C", 0.6667, 0.1667, 0.3849], ["C", 0.8333, 0.5, 0.3849], ["C", 0.0, 0.8333, 0.3849], ["C", 0.0, 0.3333, 0.3849], ["H", 0.1667, 0.6667, 0.3602], ["H", 0.3333, 0.0, 0.3602], ["H", 0.1667, 0.1667, 0.3602], ["H", 0.3333, 0.5, 0.3602], ["H", 0.5, 0.8333, 0.3602], ["H", 0.5, 0.3333, 0.3602], ["H", 0.6667, 0.6667, 0.3602], ["H", 0.8333, 0.0, 0.3602], ["H", 0.6667, 0.1667, 0.3602], ["H", 0.8333, 0.5, 0.3602], ["H", 0.0, 0.8333, 0.3602], ["H", 0.0, 0.3333, 0.3602], ["Si", 0.0035, 0.5059, 0.9984], ["Si", 0.1722, 0.8377, 0.0005], ["Si", 0.003, 0.9989, 0.0002], ["Si", 0.1722, 0.342, 0.9978], ["Si", 0.3379, 0.6694, 0.001], ["Si", 0.3383, 0.1727, 0.9976], ["Si", 0.5034, 0.5001, 0.9988], ["Si", 0.669, 0.8344, 0.001], ["Si", 0.5052, 0.0038, 0.0004], ["Si", 0.6712, 0.3336, 0.9999], ["Si", 0.8369, 0.6701, 0.0013], ["Si", 0.8393, 0.1682, 0.001], ["C", 0.1703, 0.669, 0.014], ["C", 0.3388, 0.0059, 0.0137], ["C", 0.1691, 0.171, 0.0123], ["C", 0.3381, 0.5027, 0.0142], ["C", 0.5034, 0.8358, 0.0147], ["C", 0.5046, 0.3351, 0.0137], ["C", 0.6684, 0.6678, 0.0142], ["C", 0.8369, 0.0002, 0.0144], ["C", 0.6717, 0.1685, 0.0149], ["C", 0.8368, 0.5025, 0.0138], ["C", 0.0039, 0.835, 0.0155], ["C", 0.0048, 0.339, 0.0132], ["Si", 0.1667, 0.6665, 0.0578], ["Si", 0.3344, 0.0017, 0.0575], ["Si", 0.1672, 0.1677, 0.057], ["Si", 0.334, 0.5, 0.0577], ["Si", 0.5005, 0.8335, 0.0582], ["Si", 0.5006, 0.3332, 0.0574], ["Si", 0.6664, 0.6664, 0.0579], ["Si", 0.8339, 0.9997, 0.0581], ["Si", 0.6671, 0.1669, 0.0581], ["Si", 0.8341, 0.5002, 0.0577], ["Si", 0.0007, 0.8337, 0.0584], ["Si", 0.0013, 0.335, 0.0574], ["C", 0.1667, 0.5, 0.0724], ["C", 0.3333, 0.8333, 0.0724], ["C", 0.1667, 1.0, 0.0724], ["C", 0.3333, 0.3333, 0.0724], ["C", 0.5, 0.6667, 0.0724], ["C", 0.5, 0.1667, 0.0724], ["C", 0.6667, 0.5, 0.0724], ["C", 0.8333, 0.8333, 0.0724], ["C", 0.6667, 1.0, 0.0724], ["C", 0.8333, 0.3333, 0.0724], ["C", 0.0, 0.6667, 0.0724], ["C", 0.0, 0.1667, 0.0724], ["Si", 0.1667, 0.5, 0.116], ["Si", 0.3333, 0.8333, 0.116], ["Si", 0.1667, 1.0, 0.116], ["Si", 0.3333, 0.3333, 0.116], ["Si", 0.5, 0.6667, 0.116], ["Si", 0.5, 0.1667, 0.116], ["Si", 0.6667, 0.5, 0.116], ["Si", 0.8333, 0.8333, 0.116], ["Si", 0.6667, 1.0, 0.116], ["Si", 0.8333, 0.3333, 0.116], ["Si", 0.0, 0.6667, 0.116], ["Si", 0.0, 0.1667, 0.116], ["C", 0.1667, 0.6667, 0.1306], ["C", 0.3333, 0.0, 0.1306], ["C", 0.1667, 0.1667, 0.1306], ["C", 0.3333, 0.5, 0.1306], ["C", 0.5, 0.8333, 0.1306], ["C", 0.5, 0.3333, 0.1306], ["C", 0.6667, 0.6667, 0.1306], ["C", 0.8333, 0.0, 0.1306], ["C", 0.6667, 0.1667, 0.1306], ["C", 0.8333, 0.5, 0.1306], ["C", 0.0, 0.8333, 0.1306], ["C", 0.0, 0.3333, 0.1306], ["Si", 0.1667, 0.6667, 0.1741], ["Si", 0.3333, 0.0, 0.1741], ["Si", 0.1667, 0.1667, 0.1741], ["Si", 0.3333, 0.5, 0.1741], ["Si", 0.5, 0.8333, 0.1741], ["Si", 0.5, 0.3333, 0.1741], ["Si", 0.6667, 0.6667, 0.1741], ["Si", 0.8333, 0.0, 0.1741], ["Si", 0.6667, 0.1667, 0.1741], ["Si", 0.8333, 0.5, 0.1741], ["Si", 0.0, 0.8333, 0.1741], ["Si", 0.0, 0.3333, 0.1741], ["C", 1.0, 0.5, 0.1884], ["C", 0.1667, 0.8333, 0.1884], ["C", 0.0, 0.0, 0.1884], ["C", 0.1667, 0.3333, 0.1884], ["C", 0.3333, 0.6667, 0.1884], ["C", 0.3333, 0.1667, 0.1884], ["C", 0.5, 0.5, 0.1884], ["C", 0.6667, 0.8333, 0.1884], ["C", 0.5, 1.0, 0.1884], ["C", 0.6667, 0.3333, 0.1884], ["C", 0.8333, 0.6667, 0.1884], ["C", 0.8333, 0.1667, 0.1884], ["Si", 1.0, 0.5, 0.2321], ["Si", 0.1667, 0.8333, 0.2321], ["Si", 0.0, 0.0, 0.2321], ["Si", 0.1667, 0.3333, 0.2321], ["Si", 0.3333, 0.6667, 0.2321], ["Si", 0.3333, 0.1667, 0.2321], ["Si", 0.5, 0.5, 0.2321], ["Si", 0.6667, 0.8333, 0.2321], ["Si", 0.5, 1.0, 0.2321], ["Si", 0.6667, 0.3333, 0.2321], ["Si", 0.8333, 0.6667, 0.2321], ["Si", 0.8333, 0.1667, 0.2321], ["C", 0.1667, 0.6667, 0.2466], ["C", 0.3333, 0.0, 0.2466], ["C", 0.1667, 0.1667, 0.2466], ["C", 0.3333, 0.5, 0.2466], ["C", 0.5, 0.8333, 0.2466], ["C", 0.5, 0.3333, 0.2466], ["C", 0.6667, 0.6667, 0.2466], ["C", 0.8333, 0.0, 0.2466], ["C", 0.6667, 0.1667, 0.2466], ["C", 0.8333, 0.5, 0.2466], ["C", 0.0, 0.8333, 0.2466], ["C", 0.0, 0.3333, 0.2466], ["H", 0.1667, 0.6667, 0.2713], ["H", 0.3333, 0.0, 0.2713], ["H", 0.1667, 0.1667, 0.2713], ["H", 0.3333, 0.5, 0.2713], ["H", 0.5, 0.8333, 0.2713], ["H", 0.5, 0.3333, 0.2713], ["H", 0.6667, 0.6667, 0.2713], ["H", 0.8333, 0.0, 0.2713], ["H", 0.6667, 0.1667, 0.2713], ["H", 0.8333, 0.5, 0.2713], ["H", 0.0, 0.8333, 0.2713], ["H", 0.0, 0.3333, 0.2713], ["O", 0.3468, 0.8053, 0.7323], ["O", 0.2189, 0.6494, 0.7943], ["O", 0.1446, 0.1745, 0.7221], ["Hf", 0.4212, 0.701, 0.7133], ["O", 0.23, 0.1842, 0.8443], ["O", 0.842, 0.6584, 0.6712], ["O", 0.2438, 0.3628, 0.7918], ["O", 0.1703, 0.8448, 0.9634], ["O", 0.6548, 0.3143, 0.6678], ["O", 0.7449, 0.6394, 0.9085], ["Hf", 0.3788, 0.3481, 0.9283], ["Hf", 0.6343, 0.1439, 0.6964], ["O", 0.9146, 0.8772, 0.7196], ["O", 0.4243, 0.581, 0.8411], ["Hf", 0.5588, 0.6062, 0.8745], ["O", 0.0625, 0.5972, 0.8967], ["Be", 0.6477, 0.7593, 0.7672], ["Hf", 0.0171, 0.7659, 0.7056], ["O", 0.2924, 0.1685, 0.6721], ["O", 0.7913, 0.4293, 0.7785], ["O", 0.5592, 0.5856, 0.7775], ["O", 0.2953, 0.8303, 0.8396], ["Hf", 0.7509, 0.0154, 0.8723], ["O", 0.829, 0.4637, 0.8442], ["Hf", 0.7894, 0.9482, 0.7004], ["Hf", 0.6037, 0.4326, 0.7658], ["O", 0.9834, 0.1432, 0.7723], ["O", 0.1764, 0.9435, 0.736], ["O", 0.637, 0.8048, 0.9012], ["Hf", 0.2129, 0.8205, 0.8795], ["O", 0.0077, 0.5198, 0.9593], ["O", 0.5376, 0.3565, 0.8155], ["Hf", 0.1389, 0.341, 0.7476], ["O", 0.8466, 0.1652, 0.9635], ["O", 0.3412, 0.1897, 0.96], ["Hf", 0.1163, 0.049, 0.8794], ["O", 0.6815, 0.121, 0.789], ["O", 0.9144, 0.0287, 0.9055], ["O", 0.705, 0.317, 0.7255], ["Hf", 0.8957, 0.5957, 0.9257], ["O", 0.81, 0.1449, 0.6693], ["Be", 0.0895, 0.9068, 0.9478], ["O", 0.6608, 0.83, 0.668], ["Hf", 0.081, 0.2086, 0.817], ["O", 0.1213, 0.0271, 0.7994], ["Hf", 0.5093, 0.8518, 0.9335], ["O", 0.0501, 0.8503, 0.8592], ["Hf", 0.5209, 0.9578, 0.8095], ["O", 0.4883, 0.3767, 0.7221], ["O", 0.3395, 0.6611, 0.6707], ["Hf", 0.3492, 0.1414, 0.8089], ["O", 0.667, 0.8324, 0.9621], ["O", 0.9974, 0.9737, 0.9621], ["Be", 0.3311, 0.9291, 0.7455], ["O", 0.7597, 0.2046, 0.8642], ["O", 0.3387, 0.949, 0.7864], ["Hf", 0.814, 0.8288, 0.9302], ["O", 0.0378, 0.7446, 0.8029], ["O", 0.4523, 0.0708, 0.7239], ["O", 0.499, 0.4906, 0.9613], ["O", 0.9914, 0.4722, 0.6693], ["O", 0.5293, 0.5096, 0.6694], ["Hf", 0.015, 0.9804, 0.7591], ["Be", 0.0177, 0.3593, 0.6852], ["Hf", 0.1972, 0.5374, 0.9295], ["O", 0.9277, 0.0159, 0.8443], ["O", 0.8295, 0.8385, 0.7816], ["O", 0.7345, 0.0753, 0.7257], ["O", 0.3432, 0.6769, 0.9626], ["O", 0.0113, 0.8297, 0.9177], ["O", 0.1868, 0.3729, 0.9599], ["O", 0.1312, 0.3114, 0.6698], ["Hf", 0.9401, 0.4004, 0.8693], ["O", 0.1753, 0.2133, 0.911], ["Be", 0.219, 0.7935, 0.8069], ["O", 0.9921, 0.022, 0.6695], ["Be", 0.1329, 0.1688, 0.6826], ["O", 0.2779, 0.0201, 0.8924], ["O", 0.4906, 0.1176, 0.8367], ["Hf", 0.6217, 0.3228, 0.853], ["O", 0.5126, 0.3918, 0.8859], ["O", 0.3133, 0.5298, 0.7406], ["O", 0.8378, 0.6762, 0.9633], ["O", 0.6314, 0.7904, 0.7293], ["Be", 0.0235, 0.1935, 0.9176], ["Hf", 0.9074, 0.8164, 0.8244], ["O", 0.4977, 0.9935, 0.6678], ["O", 0.3276, 0.7598, 0.909], ["Hf", 0.0091, 0.5767, 0.7769], ["Hf", 0.7562, 0.2311, 0.9331], ["O", 0.9837, 0.3158, 0.9126], ["O", 0.3959, 0.2244, 0.767], ["O", 0.0524, 0.3375, 0.8445], ["O", 0.7276, 0.6869, 0.846], ["O", 0.6852, 0.327, 0.9621], ["O", 0.5314, 0.7989, 0.7861], ["O", 0.7493, 0.5859, 0.7343], ["O", 0.9856, 0.3234, 0.7196], ["O", 0.5192, 0.0022, 0.9628], ["Hf", 0.3798, 0.5884, 0.7975], ["Hf", 0.8085, 0.2549, 0.7572], ["O", 0.0333, 0.6367, 0.7343], ["O", 0.1502, 0.8279, 0.6706], ["O", 0.7872, 0.3996, 0.9051], ["O", 0.598, 0.9034, 0.8455], ["Hf", 0.339, 0.1678, 0.7206], ["Hf", 0.6688, 0.4814, 0.6964], ["O", 0.3567, 0.5173, 0.9095], ["O", 0.6424, 0.0425, 0.9108], ["O", 0.0081, 0.3855, 0.7764]]}, "definitions": "The barrier for holes is the channel's valence edge less the insulator's, and that for electrons is the insulator's conduction edge less the channel's. By our own rule, the glass's valence edge passes over one filled level for every 20 anions, which in oxides usually puts it 0.2 to 0.7 eV under the highest, and with nitrogen can put it further. Its conduction edge passes over up to as many empty levels that are spread over fewer than ten atoms.", "notes_on_the_results": {"known_limit": "Against 12 measured cases on GaN and SiC, ten of this method's conduction edges were within about 0.8 eV, as often high as low. MgO's was about 3 eV too low, and that of an oxide of Al and Ti 1.5 eV too high. So a change in the barrier for electrons between insulators was no better than predicting none. "}, "run_times": ["r²SCAN and HSE06 on the channel's crystal (8 atoms): 8 s on 16 vCPUs (Intel Xeon).", "melt, quench and vibrations of the glass with PET-MAD, 6 runs (98 atoms): 2,570 to 3,251 s each on 4 vCPUs (AMD EPYC).", "r²SCAN relaxation of the glass in the DFT code, 6 runs (98 atoms): 114 to 414 s each on 16 vCPUs (AMD EPYC, Intel Xeon).", "levels of the glass in the DFT code, once with HSE06 and twice with dielectric-dependent PBE0, 6 runs (98 atoms): 385 to 1,327 s each on 16 vCPUs (AMD EPYC, Intel Xeon).", "melt and quench of the insulator on the channel with PET-MAD, 10 runs (278 atoms): 1,221 to 2,126 s each on 16 vCPUs (AMD EPYC).", "r²SCAN relaxation of the stack in the DFT code, 10 runs (374 atoms): 229 to 441 s each on 16 vCPUs (AMD EPYC, Intel Xeon)."]}